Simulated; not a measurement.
{"formula": "Ag3CuS2", "space_group": "P1", "property": "relaxed structure and formation energy", "method": {"name": "r²SCAN", "program": "dft", "known_error": "On compounds other than oxides and halides in our tests, it missed measured formation enthalpies by 0.06 eV per atom and volumes by 1.6% on average. Its competing phases and elements may have used any of our builds. Put on one zero, their energies agreed within 0.13 meV per atom in nine of ten, but about one magnetic run in fifty ended in another state."}, "notes": ["The hull is built from a list of measured and predicted phases of these elements, in the same method. Most of those were relaxed by a learned potential and then loosely by DFT, which in a few left the potential's cell as it was.", "In our tests the cohesive energies of 22 transition metals missed by 0.4 eV per atom on average, and a compound carries its elements' errors in proportion.", "A label such as Ag1 counts that element's sites, in the structure's order.", "The formation energy is relative to fcc Ag, fcc Cu and orthorhombic S₈.", "r²SCAN puts Cu's and Ag's filled d levels too high, so such a compound's gap is typically 0.6 to 1.1 eV too narrow, and can close."], "values": {"formation_energy_eV_per_atom": -0.128, "energy_above_hull_meV_per_atom": 32, "cohesive_energy_eV_per_atom": 3.2, "band_gap_eV": 0.82, "gap_is_direct": false, "least_direct_gap_eV": 1.33, "density_g_per_cm3": 5.98, "volume_Å3_per_atom": 20.9, "magnetic_order": "none", "dimensions_of_bonding": 3, "is_polar": true, "nearest_neighbours_Å": {"Cu–S": 2.13, "Ag–S": 2.4}, "neighbours": {"Ag1": "2 S at 2.40 and 2.42 Å (170° apart), 2 Cu at 2.75 and 2.78 Å and 2 Ag at 2.96 and 3.01 Å", "Ag2": "3 S (1 at 2.46, 1 at 2.57 and 1 at 2.62 Å), 1 Cu at 2.77 Å and 3 Ag (1 at 3.01, 1 at 3.04 and 1 at 3.19 Å)", "Ag3": "3 S (1 at 2.45, 1 at 2.56 and 1 at 2.63 Å), 3 Ag (1 at 2.96, 1 at 3.04 and 1 at 3.19 Å) and 1 Cu at 3.16 Å", "Cu": "2 S at 2.13 and 2.14 Å (175° apart) and 4 Ag (3 at 2.75 to 2.78 and 1 at 3.16 Å)", "S1": "1 Cu at 2.13 Å and 4 Ag at 2.42 to 2.63 Å", "S2": "1 Cu at 2.14 Å and 4 Ag at 2.40 to 2.62 Å"}, "lowest_mixture_of_other_formulas": [{"formula": "Ag2S", "space_group": "Cmcm", "share_of_atoms": 0.5, "formation_energy_eV_per_atom": -0.125, "structure_is_from": "the Materials Project"}, {"formula": "CuS", "space_group": "R-3m", "share_of_atoms": 0.333, "formation_energy_eV_per_atom": -0.293, "structure_is_from": "our own calculations"}, {"formula": "Ag", "share_of_atoms": 0.167}], "energy_above_that_mixture_meV_per_atom": 32}, "measured": ["Measured on Ag3CuS2 (room-temperature tetragonal, I41/amd): band gap 1.05 eV (powder, 300 K, diffuse reflectance).", "Measured on Ag3CuS2 (jalpaite, I41/amd): band gap 1.05 eV (298 K, direct).", "Measured on Ag3CuS2 (jalpaite, I41/amd): density 6.82 g/cm³ (measured density).", "Measured on Ag3CuS2 (jalpaite, I41/amd): density 6.76 g/cm³.", "Measured on Ag3CuS2 (jalpaite, I41/amd): density 6.827 g/cm³ (calculated from X-ray cell).", "Measured on Ag3CuS2 (jalpaite, I41/amd): optical gap 1.05 eV (optical reflectance).", "Measured on Ag3CuS2 (I41/amd): optical gap 1.05 eV (at room temperature, by diffuse reflectance, on a powder).", "Measured on CuAg3S2 (I41/amd): volume 18.41 Å³/atom (diffraction)."], "structure": {"cell": {"a": 4.632, "b": 4.534, "c": 6.257, "alpha": 82.75, "beta": 88.94, "gamma": 74.17}, "sites": [["Ag", "1a", 0, 0, 0], ["Ag", "1a", 0.2125, 0.4953, 0.3702], ["Ag", "1a", 0.6902, 0.9573, 0.601], ["Cu", "1a", 0.5196, 0.5183, 0.9862], ["S", "1a", 0.2636, 0.753, 0.7049], ["S", "1a", 0.7805, 0.3172, 0.2732]], "relaxed_in": "r²SCAN", "before_relaxation": {"source": "a calculated one from the Alexandria database", "space_group": "P1", "cell": {"a": 4.59, "b": 5.078, "c": 6.099, "alpha": 84.51, "beta": 89.64, "gamma": 72.51}, "sites": [["Ag", "1a", 0, 0, 0], ["Ag", "1a", 0.1833, 0.4933, 0.3828], ["Ag", "1a", 0.6721, 0.9579, 0.5766], ["Cu", "1a", 0.508, 0.5068, 0.9895], ["S", "1a", 0.271, 0.7551, 0.7022], ["S", "1a", 0.7744, 0.2988, 0.2794]]}}, "notes_on_the_results": {"notes": ["DFT reaches this structure both by itself and after a learned potential has taken the relaxation's first steps. No distortion of lower symmetry was looked for, except any that an order of spins or orbitals brings, so the crystal may be unstable against one.", "Through its 2 S, Ag1 shares corners with 6 Ag (Ag–S–Ag 72 to 145°). Through their 3 S, Ag2 and Ag3 each share corners with 9 Ag (Ag–S–Ag 72 to 145°). That count leaves out Cu.", "Another structure of this formula, one from the Materials Project in space group I4_1/a, lies 20 meV per atom below the crystal. That structure has a formation energy of −0.147 eV per atom and 19.2 Å³ per atom, and is listed with 24 atoms in its primitive cell. On its own mesh of k-points, that structure's gap is 1.4 eV in r²SCAN. The Materials Project or the COD lists a sample in that space group.", "The CuS in the mixture lies 8 meV per atom below a measured form, which is in space group P6_3/mmc (COD 9009723).", "No moments survive from a start with parallel spins.", "The band gap is indirect, from the zone-boundary point k = (0, 0, 0.5) to Γ. The least direct gap lies at Γ. Here k is in the reciprocal axes of the conventional cell."]}, "run_times": {"relaxation_and_ground_state": ["The learned potential PET-MAD, first guess at the structure, which DFT may not use (6 atoms): 16 s on 4 vCPUs (AMD EPYC).", "r²SCAN single point, 5 runs (6 atoms): from 16 s (75 k-points, spin-polarised) to 30 s (384 k-points) on 4 vCPUs (AMD EPYC), summing to 1.9 min.", "r²SCAN relaxation (6 atoms, 168 k-points, 8 steps): 14 s on 16 vCPUs (AMD EPYC).", "r²SCAN relaxation, 2 runs (6 atoms, 75 k-points): 10 s (2 steps) and 22 s (7 steps) on 4 vCPUs (AMD EPYC).", "r²SCAN single point with band energies (6 atoms, 196 k-points, bands at 485 k-points): 12 s on 16 vCPUs (AMD EPYC).", "r²SCAN single point with band energies (6 atoms, 196 k-points, bands at 14 k-points): 14 s on 4 vCPUs (AMD EPYC).", "Together these used 19 vCPU-minutes."]}}